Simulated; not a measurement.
{"formula": "SrCaPI", "space_group": "R3m", "property": "refractive index and optical absorption", "method": {"name": "r²SCAN+rVV10 by independent particles, moved to HSE06's gap, without excitons, local fields, phonons or spin–orbit coupling", "program": "dft", "known_error": "In our tests on 54 crystals with direct gaps over 1.2 eV, it missed the refractive index measured below the gap by 3% on average, while Abbe numbers were about a quarter too high, and absorption near the edge was often only half the measured."}, "notes": ["If p, d or f levels of I form a band edge, spin–orbit coupling mixes them, which can brighten a weak or forbidden transition, though not one that parity forbids, and can shrink the spread between polarisations.", "The onsets share the error of HSE06's gap. In our tests on 150 semiconductors to which it gave 1 to 4 eV, HSE06 missed the measured gap by 0.3 eV on average, and was up to about 1 eV too narrow in ionic ones.", "Coordinates of k are in the reciprocal axes of the conventional cell.", "The remaining notes are on the crystal's structure and ground state.", "The gap in r²SCAN+rVV10 is typically 20 to 30% too narrow, by our tests."], "values": {"refractive_index_at_long_wavelengths": 2.32, "electronic_permittivity": 5.39, "refractive_index_at_589_nm": 2.54, "refractive_index_at_589_nm_by_polarisation": {"across c": 2.55, "along c": 2.51}, "birefringence_at_long_wavelengths": 0.0, "birefringence_at_589_nm": 0.04, "abbe_number": null, "onset_of_direct_absorption_at_1_per_μm_eV": 2.54, "onset_above_band_gap_eV": 0.24, "onset_of_direct_absorption_at_10_per_μm_eV": 2.9, "direct_absorption_at_589_nm_per_μm": 0, "efficiency_of_an_ideal_solar_cell_0.5_μm_thick_by_direct_absorption_percent": 10.3}, "structure": {"cell": {"a": 4.393, "c": 22.712}, "sites": [["Sr", "3a", 0, 0, 0], ["Ca", "3a", 0, 0, 0.4621], ["P", "3a", 0, 0, 0.7363], ["I", "3a", 0, 0, 0.2285]], "relaxed_in": "r²SCAN+rVV10", "starting_structure": "a calculated one from the Open Quantum Materials Database"}, "ground_state": {"method": "r²SCAN+rVV10", "program": "dft", "energy_above_hull_meV_per_atom": 7, "magnetic_order": "none"}, "notes_on_the_results": {"notes": ["Every transition is moved up by 0.48 eV, which makes the least direct gap 2.53 eV, as in HSE06. The band gap in HSE06 is 2.31 eV, and without phonons nothing is absorbed between the two.", "The transition across r²SCAN+rVV10's least direct gap, at the zone-boundary point k = (0, 0.5, 1), is weak: its Kane energy 2|p|²/m is 0.76 eV, as a mean over polarisations (1.1 across c and 0.00 along c). The first transition at that point whose mean Kane energy is 1 eV or more lies 1.68 eV higher.", "Some polarisation reaches 1 per μm at 2.53 eV, and at 2.67 eV all of them do, a spread of 0.13 eV. By axis, it is first reached at 2.53 eV across c and 2.67 eV along c.", "Up to 10 eV, the mean ε₂, smoothed by 0.1 eV, has peaks of 6.8 at 4.4 eV, 6.2 at 6.1 eV, 6.5 at 7.6 eV and 5.5 at 8.4 eV.", "The mean index rises by 0.3419 from 656 to 486 nm, for an Abbe number of 4.5, which doesn't count, since the crystal absorbs at or near those wavelengths.", "Sunlight (AM1.5G) offers 8.8 mA/cm² above the band gap of 2.31 eV, of which a film 500 nm thick on a mirror, with no reflection at its front, absorbs 5.6 by direct transitions. With only the radiative loss of a perfect absorber with that gap, a film's efficiency would be 10.3%."]}, "run_times": {"this_property": ["HSE06 single point with band energies (4 atoms, 81 k-points, bands at 4 k-points): 13 s on 16 vCPUs (AMD EPYC).", "r²SCAN+rVV10 single point with independent-particle optics (4 atoms, 196 k-points, 54 bands, k·p interpolation between the k-points): 35 s on 4 vCPUs (Intel Xeon).", "r²SCAN+rVV10 single point with independent-particle optics (4 atoms, 196 k-points, 1 k-point for the optics, 19 empty bands): 22 s on 4 vCPUs (Intel Xeon).", "Together these used 7.3 vCPU-minutes."]}}